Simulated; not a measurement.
{"material": "amorphous B₀.₉Si₀.₁O₁.₁₃N₀.₂₈ on GaAs", "family": "amorphous insulators on silicon, germanium and other cubic channels", "design": {"channel": "GaAs", "host": "B", "guest": "Si", "share": 0.1, "nitrogen": 0.2}, "what": "one cell of amorphous B₀.₉Si₀.₁O₁.₁₃N₀.₂₈", "formula": "B50N16O63Si6", "method": "Quenched from the melt with the learned potential PET-MAD, which also gave the vibrations, and relaxed with its cell in r²SCAN (our DFT code). The gap with vibrations is from one snapshot, so its difference from the gap at rest is noisy. A gap is at Γ. It passes over one filled level for every 20 anions, and up to as many empty ones that are spread over fewer than ten atoms. The optical permittivity is from r²SCAN in VASP.", "check_against_measurements": {"summary": "This method failed its check, against internal photoemission from one group on 12 channels and photoemission from seven groups on silicon. Between channels, a change in the insulator's conduction edge over the channel's valence edge was 0.68 eV off (root mean square), where 0.5 was allowed and predicting no change gives 0.70. A change of insulator was 0.69 eV off for electrons, against 0.64, and 0.87 for holes, against 0.92. Without silica, both were about twice as far off as predicting no change. Against internal photoemission, the conduction edges of insulators other than silica lay 0.5 eV too low on silicon, on average, and 0.5 eV too high on germanium. Barriers for holes were 0.7 eV too high on average, and Al₂O₃'s and HfO₂'s on silicon 0.9 to 2.3 eV too high. Nine of the alloy channels weren't compared, SiGe among them. The channel's gap, which the barrier for electrons subtracts, is unchecked, as are the density, the permittivity and the bonds.", "properties": {}}, "caveats": ["By our own rule, a cell is partly crystallised if its cations' strongest Bragg peak is over half a perfect crystal's. Glassy ones have 0.15 to 0.4 of it, and some lie between.", "The hybrid's gaps of these glasses can miss those of real films by about 2 eV either way. Silica's is 9.9 eV against a measured 8.9 (Afanas'ev and Stesmans, 2000)."], "quench_ps": 13.8, "partly_crystallised": false, "density_g_cm3": 1.605, "optical_permittivity_zz": 2.091, "gap_ev": {"r2scan": 5.365, "hse06": 6.221, "dielectric_dependent_pbe0": 8.938, "dielectric_dependent_pbe0_with_vibrations": 8.653}, "cations": {"B": {"anions_around": 2.9, "median_bond_angstrom": 1.371}, "Si": {"anions_around": 4.0, "median_bond_angstrom": 1.632}}, "largest_force_left_ev_angstrom": 0.037, "structure_from_learned_potential": {"lattice_angstrom": [[12.456, 0.0, 0.0], [0.0, 12.456, 0.0], [0.0, 0.0, 12.456]], "sites_fractional": [["B", 0.4447, 0.2735, 0.2245], ["O", 0.9262, 0.0394, 0.6414], ["O", 0.2481, 0.618, 0.61], ["B", 0.9676, 0.4651, 0.6405], ["B", 0.6936, 0.2375, 0.0045], ["O", 0.1707, 0.297, 0.7819], ["O", 0.1959, 0.2381, 0.1567], ["N", 0.7147, 0.5282, 0.9655], ["O", 0.6553, 0.7722, 0.5601], ["N", 0.3549, 0.3493, 0.2243], ["B", 0.8132, 0.6689, 0.3798], ["O", 0.9588, 0.3614, 0.6737], ["B", 0.2781, 0.9914, 0.3563], ["B", 0.0959, 0.276, 0.185], ["B", 0.3275, 0.5442, 0.8256], ["O", 0.4882, 0.6057, 0.3698], ["B", 0.9159, 0.0887, 0.7411], ["B", 0.7222, 0.6011, 0.2256], ["B", 0.4527, 0.9241, 0.4364], ["O", 0.3725, 0.4831, 0.4511], ["B", 0.4827, 0.5924, 0.7081], ["B", 0.114, 0.0465, 0.2384], ["O", 0.5867, 0.024, 0.7215], ["O", 0.0572, 0.888, 0.9071], ["Si", 0.0339, 0.9682, 0.6142], ["B", 0.7492, 0.2011, 0.5649], ["N", 0.6523, 0.1522, 0.5815], ["B", 0.6311, 0.0427, 0.6217], ["Si", 0.8609, 0.2662, 0.8663], ["N", 0.7968, 0.6377, 0.1454], ["B", 0.6374, 0.6808, 0.6174], ["O", 0.7041, 0.9247, 0.2927], ["O", 0.2961, 0.2209, 0.661], ["N", 0.3462, 0.9585, 0.4246], ["N", 0.8844, 0.7244, 0.3032], ["B", 0.3183, 0.4036, 0.4999], ["O", 0.2246, 0.4154, 0.5569], ["B", 0.3686, 0.2326, 0.5809], ["O", 0.0861, 0.9443, 0.7308], ["O", 0.6988, 0.2252, 0.1125], ["O", 0.462, 0.1742, 0.5914], ["B", 0.2323, 0.5797, 0.1717], ["O", 0.1081, 0.1954, 0.6402], ["O", 0.4907, 0.866, 0.5237], ["N", 0.3895, 0.1827, 0.1728], ["O", 0.5708, 0.3308, 0.6116], ["O", 0.0788, 0.1575, 0.986], ["O", 0.5767, 0.7811, 0.2862], ["Si", 0.1942, 0.5066, 0.6454], ["B", 0.2997, 0.2548, 0.1785], ["B", 0.9701, 0.7938, 0.3417], ["N", 0.615, 0.5851, 0.1788], ["N", 0.4252, 0.7758, 0.9872], ["B", 0.0861, 0.7935, 0.4953], ["B", 0.8934, 0.2743, 0.6546], ["B", 0.347, 0.8412, 0.9394], ["O", 0.5105, 0.073, 0.8938], ["B", 0.5225, 0.7473, 0.9975], ["B", 0.5968, 0.8639, 0.5511], ["B", 0.0663, 0.6994, 0.1407], ["O", 0.5489, 0.2718, 0.2543], ["O", 0.8785, 0.52, 0.6105], ["N", 0.2554, 0.4854, 0.1052], ["Si", 0.5842, 0.6516, 0.2996], ["O", 0.2143, 0.0233, 0.2804], ["O", 0.2965, 0.5471, 0.2616], ["O", 0.3992, 0.0349, 0.0419], ["B", 0.949, 0.005, 0.3293], ["B", 0.5404, 0.401, 0.6898], ["O", 0.9793, 0.8999, 0.3128], ["O", 0.0984, 0.0335, 0.1325], ["O", 0.4984, 0.4954, 0.6575], ["B", 0.0934, 0.1501, 0.5416], ["B", 0.7466, 0.024, 0.3166], ["O", 0.1871, 0.7743, 0.5292], ["B", 0.0262, 0.2506, 0.0083], ["B", 0.0489, 0.1933, 0.3543], ["N", 0.8369, 0.2557, 0.5583], ["O", 0.0488, 0.7486, 0.4027], ["O", 0.7127, 0.6015, 0.6167], ["O", 0.9691, 0.735, 0.1263], ["O", 0.5285, 0.9496, 0.3581], ["O", 0.2185, 0.3851, 0.9398], ["Si", 0.6852, 0.6153, 0.0611], ["B", 0.2655, 0.4704, 0.9925], ["O", 0.6231, 0.7195, 0.0061], ["B", 0.8799, 0.7014, 0.1899], ["O", 0.7788, 0.2023, 0.9446], ["B", 0.5599, 0.2228, 0.5971], ["B", 0.0262, 0.9525, 0.8236], ["N", 0.1585, 0.6615, 0.1606], ["B", 0.2548, 0.6877, 0.5255], ["B", 0.4442, 0.0979, 0.1188], ["O", 0.6078, 0.2884, 0.9559], ["O", 0.382, 0.9325, 0.8842], ["B", 0.1922, 0.2415, 0.6907], ["O", 0.8475, 0.0328, 0.3587], ["O", 0.9664, 0.2997, 0.9317], ["B", 0.583, 0.2896, 0.8485], ["B", 0.3135, 0.4532, 0.2008], ["O", 0.0249, 0.2987, 0.1072], ["B", 0.5614, 0.0955, 0.8009], ["B", 0.1226, 0.0681, 0.0305], ["B", 0.4313, 0.0114, 0.9393], ["O", 0.7981, 0.3837, 0.8429], ["O", 0.551, 0.3823, 0.7994], ["N", 0.8836, 0.1996, 0.7498], ["O", 0.5914, 0.2003, 0.7857], ["B", 0.1631, 0.9029, 0.9383], ["O", 0.9439, 0.0266, 0.8302], ["O", 0.0151, 0.8576, 0.5507], ["O", 0.6947, 0.1191, 0.297], ["B", 0.7559, 0.4575, 0.9045], ["O", 0.6547, 0.9579, 0.5593], ["O", 0.5504, 0.0836, 0.1454], ["O", 0.0648, 0.5163, 0.6491], ["O", 0.3264, 0.5418, 0.9351], ["N", 0.0296, 0.0863, 0.309], ["B", 0.8121, 0.5945, 0.5683], ["O", 0.3294, 0.6743, 0.4471], ["O", 0.0633, 0.2148, 0.4602], ["N", 0.7166, 0.6201, 0.3384], ["B", 0.6026, 0.8849, 0.3112], ["O", 0.1035, 0.0413, 0.5312], ["O", 0.4032, 0.6092, 0.7799], ["B", 0.2136, 0.3849, 0.8295], ["O", 0.547, 0.676, 0.6798], ["Si", 0.6235, 0.1739, 0.205], ["O", 0.3618, 0.3017, 0.4962], ["O", 0.1879, 0.0063, 0.9684], ["B", 0.391, 0.5865, 0.4191], ["O", 0.0676, 0.2804, 0.2901], ["N", 0.251, 0.4768, 0.7683], ["O", 0.2371, 0.823, 0.9399], ["O", 0.8447, 0.6578, 0.4841]]}, "structure_after_r2scan": {"lattice_angstrom": [[12.562, 0.35, 0.344], [0.35, 12.381, 0.258], [0.344, 0.258, 12.938]], "sites_fractional": [["B", 0.4503, 0.2478, 0.2044], ["O", 0.9374, 0.059, 0.6443], ["O", 0.2236, 0.6376, 0.5969], ["B", 0.9486, 0.4909, 0.6426], ["B", 0.7085, 0.227, 0.006], ["O", 0.1489, 0.3183, 0.7656], ["O", 0.2159, 0.2033, 0.1287], ["N", 0.7216, 0.5267, 0.9845], ["O", 0.6311, 0.8056, 0.5905], ["N", 0.3555, 0.32, 0.1944], ["B", 0.799, 0.6594, 0.3815], ["O", 0.947, 0.3856, 0.6748], ["B", 0.2723, 0.9574, 0.3254], ["B", 0.1158, 0.2343, 0.1694], ["B", 0.2854, 0.5647, 0.8174], ["O", 0.4788, 0.6143, 0.3643], ["B", 0.9324, 0.1037, 0.7407], ["B", 0.721, 0.6018, 0.2305], ["B", 0.4455, 0.9345, 0.4213], ["O", 0.3687, 0.4937, 0.4534], ["B", 0.4498, 0.6124, 0.7176], ["B", 0.1042, 0.0124, 0.2392], ["O", 0.6083, 0.0342, 0.727], ["O", 0.0851, 0.9027, 0.8982], ["Si", 0.0395, 0.9781, 0.6109], ["B", 0.7527, 0.2211, 0.5794], ["N", 0.6559, 0.1749, 0.5914], ["B", 0.6299, 0.0629, 0.6241], ["Si", 0.8771, 0.2664, 0.8724], ["N", 0.8008, 0.633, 0.1531], ["B", 0.6062, 0.706, 0.6311], ["O", 0.7114, 0.9141, 0.3137], ["O", 0.2869, 0.2258, 0.6698], ["N", 0.3403, 0.9536, 0.3941], ["N", 0.8819, 0.7017, 0.3083], ["B", 0.3186, 0.4179, 0.5125], ["O", 0.2206, 0.4322, 0.5638], ["B", 0.3727, 0.2489, 0.6076], ["O", 0.0821, 0.9218, 0.7173], ["O", 0.7133, 0.2075, 0.1093], ["O", 0.4691, 0.2003, 0.6326], ["B", 0.2327, 0.5591, 0.1561], ["O", 0.1085, 0.2311, 0.6155], ["O", 0.4748, 0.886, 0.5148], ["N", 0.4103, 0.1535, 0.1561], ["O", 0.5754, 0.3538, 0.6373], ["O", 0.0898, 0.129, 0.9809], ["O", 0.5757, 0.7887, 0.2921], ["Si", 0.1727, 0.5273, 0.6395], ["B", 0.3151, 0.2227, 0.1528], ["B", 0.9543, 0.7743, 0.3501], ["N", 0.6171, 0.5966, 0.184], ["N", 0.4501, 0.7647, 0.9525], ["B", 0.0648, 0.8064, 0.4898], ["B", 0.8935, 0.2938, 0.6623], ["B", 0.3728, 0.8411, 0.9159], ["O", 0.5396, 0.068, 0.9008], ["B", 0.5452, 0.7485, 0.981], ["B", 0.572, 0.893, 0.5551], ["B", 0.0694, 0.6869, 0.1425], ["O", 0.5493, 0.2503, 0.2394], ["O", 0.8552, 0.5494, 0.6295], ["N", 0.246, 0.4656, 0.0885], ["Si", 0.58, 0.6571, 0.3003], ["O", 0.2038, 0.9629, 0.2524], ["O", 0.299, 0.5174, 0.2358], ["O", 0.4433, 0.9978, 0.0459], ["B", 0.9472, 0.9825, 0.3439], ["B", 0.5405, 0.417, 0.7177], ["O", 0.9639, 0.8781, 0.3094], ["O", 0.072, 0.0365, 0.1428], ["O", 0.4826, 0.5085, 0.6947], ["B", 0.0999, 0.1619, 0.5373], ["B", 0.7528, 0.0126, 0.3288], ["O", 0.1706, 0.7941, 0.503], ["B", 0.0381, 0.2257, 0.0062], ["B", 0.0593, 0.1611, 0.3512], ["N", 0.838, 0.2739, 0.5746], ["O", 0.0161, 0.7385, 0.4288], ["O", 0.6824, 0.6234, 0.6267], ["O", 0.9705, 0.7228, 0.1352], ["O", 0.5298, 0.9619, 0.353], ["O", 0.2039, 0.385, 0.9227], ["Si", 0.6947, 0.6195, 0.0715], ["B", 0.2442, 0.466, 0.9783], ["O", 0.6428, 0.7295, 0.0106], ["B", 0.8824, 0.6872, 0.1981], ["O", 0.7951, 0.1955, 0.9439], ["B", 0.5656, 0.2473, 0.6213], ["B", 0.0448, 0.9543, 0.8133], ["N", 0.1654, 0.6518, 0.1532], ["B", 0.2367, 0.7028, 0.5105], ["B", 0.4762, 0.0668, 0.1159], ["O", 0.6223, 0.2832, 0.9637], ["O", 0.4057, 0.9426, 0.8807], ["B", 0.1814, 0.2609, 0.6808], ["O", 0.8471, 0.0196, 0.3763], ["O", 0.98, 0.284, 0.936], ["B", 0.598, 0.2923, 0.8616], ["B", 0.3091, 0.4255, 0.1753], ["O", 0.0396, 0.2662, 0.1029], ["B", 0.5858, 0.1001, 0.8087], ["B", 0.122, 0.0446, 0.045], ["B", 0.4633, 0.0004, 0.9412], ["O", 0.8145, 0.389, 0.8608], ["O", 0.5605, 0.3896, 0.8201], ["N", 0.8978, 0.2149, 0.7534], ["O", 0.6109, 0.2065, 0.7979], ["B", 0.1853, 0.898, 0.9377], ["O", 0.9689, 0.0394, 0.8235], ["O", 0.0038, 0.8887, 0.5343], ["O", 0.7065, 0.1085, 0.2933], ["B", 0.769, 0.4594, 0.9237], ["O", 0.6188, 0.9914, 0.5513], ["O", 0.5798, 0.0574, 0.1464], ["O", 0.0443, 0.5399, 0.635], ["O", 0.2864, 0.5521, 0.9227], ["N", 0.0361, 0.051, 0.3273], ["B", 0.7828, 0.6127, 0.578], ["O", 0.3153, 0.6839, 0.436], ["O", 0.0606, 0.2023, 0.4473], ["N", 0.7082, 0.6152, 0.3392], ["B", 0.6059, 0.8882, 0.3175], ["O", 0.1265, 0.0535, 0.5525], ["O", 0.355, 0.634, 0.7688], ["B", 0.1888, 0.3993, 0.818], ["O", 0.5084, 0.6966, 0.6809], ["Si", 0.6367, 0.1548, 0.1998], ["O", 0.373, 0.3193, 0.5235], ["O", 0.198, 0.9685, 0.0144], ["B", 0.3843, 0.5963, 0.4174], ["O", 0.0963, 0.2299, 0.2735], ["N", 0.2151, 0.4999, 0.7631], ["O", 0.2652, 0.8253, 0.91], ["O", 0.8109, 0.6626, 0.4853]]}, "run_times": ["r²SCAN and HSE06 on the channel's crystal in our DFT code (8 atoms): 46 s on 16 vCPUs (Intel Xeon).", "melt, quench and vibrations of the glass with PET-MAD, 6 runs (135 atoms): 2,641 to 3,472 s each on 4 vCPUs (AMD EPYC).", "r²SCAN relaxation of the glass in our DFT code, 6 runs (135 atoms): 165 to 1,477 s each on 16 vCPUs (AMD EPYC, Intel Xeon).", "levels of the glass in our DFT code, once with HSE06 and twice with dielectric-dependent PBE0, 6 runs (135 atoms): 257 to 889 s each on 16 vCPUs (AMD EPYC, Intel Xeon).", "melt and quench of the insulator on the channel with PET-MAD, 10 runs (270 atoms): 627 to 1,609 s each on 16 vCPUs (AMD EPYC, Intel Xeon).", "r²SCAN relaxation of the stack in our DFT code, 10 runs (270 atoms): 295 to 1,028 s each on 16 vCPUs (AMD EPYC, Intel Xeon)."]}